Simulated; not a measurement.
{"formula": "K2BaMnV2O8", "space_group": "P-3m1", "property": "Bader charges", "method": {"name": "r²SCAN+U (U = 1.7 eV on Mn and 1 eV on V), with Bader's analysis of the density", "program": "our DFT code", "known_error": "In our tests on over 100 crystals, our DFT code's and VASP's mean charges of an element differed by 0.01 e in the median, and by about 0.3 e at most, in perchlorates, where our DFT code's match a calculation with all the electrons."}, "notes": ["Sites are numbered by element in the order of the structure's list, and are given only where an element's atoms differ by 0.05 e or more.", "A Bader charge is not an oxidation state: in a salt it's usually smaller, and in an alloy it also counts how the atoms share the space.", "Our own script averages the atoms' charges, and gives any maximum of the density on a bond between two like atoms of a non-metal or metalloid to those atoms.", "The remaining notes are on the crystal's structure and ground state.", "In our tests on oxides of divalent Mn or Ni, the gap in r²SCAN with a U was mostly too narrow, by up to 1.8 eV.", "r²SCAN+U can choose the wrong magnetic order, or give one to a crystal that really has none."], "caution": "The crystal's structure or ground state is in some doubt; see the notes after the results.", "values": {"mean_charges_e": {"K": 0.84, "Ba": 1.67, "Mn": 1.61, "V": 2.23, "O": -1.18}, "charges_of_unlike_sites_e": {"O1": -1.1, "O2": -1.2}, "mean_basin_volumes_Å3": {"K": 17.0, "Ba": 24.8, "Mn": 9.8, "V": 7.3, "O": 15.5}}, "structure": {"cell": {"a": 5.707, "c": 7.367}, "sites": [["K", "2d", "1/3", "2/3", 0.3442], ["Ba", "1a", 0, 0, 0], ["Mn", "1b", 0, 0, 0.5], ["V", "2d", "1/3", "2/3", 0.7695], ["O", "2d", "1/3", "2/3", 0.9968], ["O", "6i", 0.1697, 0.8303, 0.6877]], "relaxed_in": "r²SCAN+U (U = 1.7 eV on Mn and 1 eV on V)", "starting_structure": "a measured one from the Crystallography Open Database"}, "ground_state": {"method": "r²SCAN+U", "program": "our DFT code", "energy_above_hull_meV_per_atom": 0, "magnetic_order": "ferromagnetic", "kind_of_order_is_decided_in_this_method": false}, "notes_on_the_results": {"notes": ["The remaining notes are on the crystal's structure and ground state.", "The magnetic order is undecided, since the lowest states are too close to rank with confidence.", "The gap depends on the order: in r²SCAN+U and on the same k-points, another state, with opposed spins and no net moment, has a gap that is 0.05 eV wider."]}, "run_times": {"this_property": ["Our DFT code, r²SCAN+U single point with Bader charges (14 atoms, 288 k-points, spin-polarised): 18 s on 16 vCPUs (AMD EPYC)."]}}